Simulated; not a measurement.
{"series": "dissociative adsorption, as the crystal changes (reaction: B₂H₆(g) → BH₃* + BH₃(g); face: (001)-2×1; cover of the other sites: H; strain: that of growth on Si; at the two atoms of one dimer (bare Ge and bare Ge))", "what_changes": "the crystal", "about": "These values are gathered from the members' own records, and the series may have further members that aren't given here. A pair of members is compared in the methods that have both. The methods disagree on it if two put it in opposite orders, each by more than any stated margin, and it's otherwise too close to tell if one is within that margin. Signs are counted likewise. A percentage is null where the mean size is within the margin. Agreement between methods doesn't show that they're right.", "quantities": [{"quantity": "the largest rise on the whole way from the reactants to the products, any desorption included, in eV", "methods_and_checks": [{"for": ["Si", "Si₀.₇₅Ge₀.₂₅"], "about": "Plane-wave PAW DFT on slabs in the DFT code, with no zero-point terms. A learned potential proposed the structures, r²SCAN+rVV10 converged them, and any other method is a single point on those. This sort of step missed our check against measurements. Against 3 measured activation energies of hydrides' and HCl's sticking on Si(001) and Ge(001), with zero-point terms added and the lowest of our mechanisms for each, r²SCAN+rVV10 was off by 0.33 eV on average (98% of their mean size), and too low in each. On the same structures the error was 0.26 eV (77%) in HSE06-D3(BJ), 0.21 eV (62%) in rev-vdW-DF2, 0.19 eV (57%) in RPBE. An apparent activation energy of sticking is only a rough measure of the saddle's energy from the gas. RPBE has no dispersion term, so can put a state that dispersion binds, as it does a large adsorbed molecule, far too high. The methods' agreement is therefore also counted without it. A value “on a cluster” is a hybrid's on the slab, corrected to the named method on a cluster that is cut from it, and so isn't independent of that hybrid's."}, {"for": ["Si₀.₅Ge₀.₅"], "about": "Plane-wave PAW DFT on slabs in the DFT code, with no zero-point terms. A learned potential proposed the structures, r²SCAN+rVV10 converged them, and any other method is a single point on those. This sort of step missed our check against measurements. Against 3 measured activation energies of hydrides' and HCl's sticking on Si(001) and Ge(001), with zero-point terms added and the lowest of our mechanisms for each, r²SCAN+rVV10 was off by 0.33 eV on average (98% of their mean size), and too low in each. On the same structures the error was 0.26 eV (77%) in HSE06-D3(BJ), 0.21 eV (62%) in rev-vdW-DF2, 0.19 eV (57%) in RPBE. An apparent activation energy of sticking is only a rough measure of the saddle's energy from the gas. RPBE has no dispersion term, so can put a state that dispersion binds, as it does a large adsorbed molecule, far too high. The methods' agreement is therefore also counted without it."}], "members": [{"member": "Si", "r²SCAN+rVV10": 0.83, "CCSD(T) on a cluster": 0.69, "HSE06-D3(BJ)": 0.95, "rev-vdW-DF2": 1.01, "RPBE": 0.9, "ωB97M-V": 0.8}, {"member": "Si₀.₅Ge₀.₅", "note": "Its own record says why its value may be off, so it's left out here."}, {"member": "Si₀.₇₅Ge₀.₂₅", "r²SCAN+rVV10": 0.81, "HSE06-D3(BJ)": 0.92, "rev-vdW-DF2": 0.98, "RPBE": 0.93, "ωB97M-V on a cluster": 0.8}], "agreement": {"margin": 0.03, "all methods but CCSD(T) on a cluster and RPBE and ωB97M-V on a cluster": {"on_each_member's_sign": {"agree": 2, "disagree": 0}, "on_each_pair's_order": {"agree": 0, "disagree": 0, "too_close_to_tell": 1}}, "all methods": {"on_each_member's_sign": {"agree": 2, "disagree": 0}, "on_each_pair's_order": {"agree": 0, "disagree": 0, "too_close_to_tell": 1}}, "HSE06-D3(BJ) against r²SCAN+rVV10": {"on_each_member's_sign": {"agree": 2, "disagree": 0}, "on_each_pair's_order": {"agree": 0, "disagree": 0, "too_close_to_tell": 1}, "mean_difference": 0.115, "mean_absolute_difference_as_percent_of_the_mean_size": 14.0, "mean_absolute_difference_in_changes_between_members_as_percent_of_their_mean_size": null}, "rev-vdW-DF2 against r²SCAN+rVV10": {"on_each_member's_sign": {"agree": 2, "disagree": 0}, "on_each_pair's_order": {"agree": 0, "disagree": 0, "too_close_to_tell": 1}, "mean_difference": 0.175, "mean_absolute_difference_as_percent_of_the_mean_size": 21.3, "mean_absolute_difference_in_changes_between_members_as_percent_of_their_mean_size": null}, "RPBE against r²SCAN+rVV10": {"on_each_member's_sign": {"agree": 2, "disagree": 0}, "on_each_pair's_order": {"agree": 0, "disagree": 0, "too_close_to_tell": 1}, "mean_difference": 0.095, "mean_absolute_difference_as_percent_of_the_mean_size": 11.6, "mean_absolute_difference_in_changes_between_members_as_percent_of_their_mean_size": null}}}, {"quantity": "the adsorption energy, in eV", "methods_and_checks": [{"for": ["Si", "Si₀.₇₅Ge₀.₂₅"], "about": "Plane-wave PAW DFT on slabs in the DFT code, with no zero-point terms. A learned potential proposed the structures, r²SCAN+rVV10 converged them, and any other method is a single point on those. This sort of step missed our check against measurements. Against 3 measured activation energies of hydrides' and HCl's sticking on Si(001) and Ge(001), with zero-point terms added and the lowest of our mechanisms for each, r²SCAN+rVV10 was off by 0.33 eV on average (98% of their mean size), and too low in each. On the same structures the error was 0.26 eV (77%) in HSE06-D3(BJ), 0.21 eV (62%) in rev-vdW-DF2, 0.19 eV (57%) in RPBE. An apparent activation energy of sticking is only a rough measure of the saddle's energy from the gas. RPBE has no dispersion term, so can put a state that dispersion binds, as it does a large adsorbed molecule, far too high. The methods' agreement is therefore also counted without it. A value “on a cluster” is a hybrid's on the slab, corrected to the named method on a cluster that is cut from it, and so isn't independent of that hybrid's."}, {"for": ["Si₀.₅Ge₀.₅"], "about": "Plane-wave PAW DFT on slabs in the DFT code, with no zero-point terms. A learned potential proposed the structures, r²SCAN+rVV10 converged them, and any other method is a single point on those. This sort of step missed our check against measurements. Against 3 measured activation energies of hydrides' and HCl's sticking on Si(001) and Ge(001), with zero-point terms added and the lowest of our mechanisms for each, r²SCAN+rVV10 was off by 0.33 eV on average (98% of their mean size), and too low in each. On the same structures the error was 0.26 eV (77%) in HSE06-D3(BJ), 0.21 eV (62%) in rev-vdW-DF2, 0.19 eV (57%) in RPBE. An apparent activation energy of sticking is only a rough measure of the saddle's energy from the gas. RPBE has no dispersion term, so can put a state that dispersion binds, as it does a large adsorbed molecule, far too high. The methods' agreement is therefore also counted without it."}], "members": [{"member": "Si", "r²SCAN+rVV10": -0.33, "CCSD(T) on a cluster": -0.36, "HSE06-D3(BJ)": -0.42, "rev-vdW-DF2": -0.34, "RPBE": 0.18, "ωB97M-V": -0.43}, {"member": "Si₀.₅Ge₀.₅", "note": "Its own record lists a doubt. ", "r²SCAN+rVV10": -0.28, "HSE06-D3(BJ)": -0.38, "rev-vdW-DF2": -0.28, "RPBE": 0.17}, {"member": "Si₀.₇₅Ge₀.₂₅", "r²SCAN+rVV10": -0.3, "HSE06-D3(BJ)": -0.37, "rev-vdW-DF2": -0.28, "RPBE": 0.08, "ωB97M-V on a cluster": -0.35}], "agreement": {"margin": 0.03, "all methods but CCSD(T) on a cluster and RPBE and ωB97M-V on a cluster": {"on_each_member's_sign": {"agree": 3, "disagree": 0}, "on_each_pair's_order": {"agree": 1, "disagree": 0, "too_close_to_tell": 2}}, "all methods": {"on_each_member's_sign": {"agree": 0, "disagree": 3}, "on_each_pair's_order": {"agree": 0, "disagree": 1, "too_close_to_tell": 2}}, "HSE06-D3(BJ) against r²SCAN+rVV10": {"on_each_member's_sign": {"agree": 3, "disagree": 0}, "on_each_pair's_order": {"agree": 1, "disagree": 0, "too_close_to_tell": 2}, "mean_difference": -0.0867, "mean_absolute_difference_as_percent_of_the_mean_size": 28.6, "mean_absolute_difference_in_changes_between_members_as_percent_of_their_mean_size": 60.0}, "rev-vdW-DF2 against r²SCAN+rVV10": {"on_each_member's_sign": {"agree": 3, "disagree": 0}, "on_each_pair's_order": {"agree": 1, "disagree": 0, "too_close_to_tell": 2}, "mean_difference": 0.00333, "mean_absolute_difference_as_percent_of_the_mean_size": 3.3, "mean_absolute_difference_in_changes_between_members_as_percent_of_their_mean_size": 60.0}, "RPBE against r²SCAN+rVV10": {"on_each_member's_sign": {"agree": 0, "disagree": 3}, "on_each_pair's_order": {"agree": 0, "disagree": 0, "too_close_to_tell": 3}, "mean_difference": 0.447, "mean_absolute_difference_as_percent_of_the_mean_size": 147.3, "mean_absolute_difference_in_changes_between_members_as_percent_of_their_mean_size": 260.0}}}, {"quantity": "the reaction energy, in eV", "methods_and_checks": [{"for": ["Si", "Si₀.₇₅Ge₀.₂₅"], "about": "Plane-wave PAW DFT on slabs in the DFT code, with no zero-point terms. A learned potential proposed the structures, r²SCAN+rVV10 converged them, and any other method is a single point on those. This sort of step missed our check against measurements. Against 3 measured activation energies of hydrides' and HCl's sticking on Si(001) and Ge(001), with zero-point terms added and the lowest of our mechanisms for each, r²SCAN+rVV10 was off by 0.33 eV on average (98% of their mean size), and too low in each. On the same structures the error was 0.26 eV (77%) in HSE06-D3(BJ), 0.21 eV (62%) in rev-vdW-DF2, 0.19 eV (57%) in RPBE. An apparent activation energy of sticking is only a rough measure of the saddle's energy from the gas. RPBE has no dispersion term, so can put a state that dispersion binds, as it does a large adsorbed molecule, far too high. The methods' agreement is therefore also counted without it. A value “on a cluster” is a hybrid's on the slab, corrected to the named method on a cluster that is cut from it, and so isn't independent of that hybrid's."}, {"for": ["Si₀.₅Ge₀.₅"], "about": "Plane-wave PAW DFT on slabs in the DFT code, with no zero-point terms. A learned potential proposed the structures, r²SCAN+rVV10 converged them, and any other method is a single point on those. This sort of step missed our check against measurements. Against 3 measured activation energies of hydrides' and HCl's sticking on Si(001) and Ge(001), with zero-point terms added and the lowest of our mechanisms for each, r²SCAN+rVV10 was off by 0.33 eV on average (98% of their mean size), and too low in each. On the same structures the error was 0.26 eV (77%) in HSE06-D3(BJ), 0.21 eV (62%) in rev-vdW-DF2, 0.19 eV (57%) in RPBE. An apparent activation energy of sticking is only a rough measure of the saddle's energy from the gas. RPBE has no dispersion term, so can put a state that dispersion binds, as it does a large adsorbed molecule, far too high. The methods' agreement is therefore also counted without it."}], "members": [{"member": "Si", "r²SCAN+rVV10": 0.49, "CCSD(T) on a cluster": 0.33, "HSE06-D3(BJ)": 0.53, "rev-vdW-DF2": 0.67, "RPBE": 0.9, "ωB97M-V": 0.37}, {"member": "Si₀.₅Ge₀.₅", "note": "Its own record lists a doubt. ", "r²SCAN+rVV10": 0.6, "HSE06-D3(BJ)": 0.64, "rev-vdW-DF2": 0.8, "RPBE": 1.02}, {"member": "Si₀.₇₅Ge₀.₂₅", "r²SCAN+rVV10": 0.52, "HSE06-D3(BJ)": 0.55, "rev-vdW-DF2": 0.7, "RPBE": 0.93, "ωB97M-V on a cluster": 0.45}], "agreement": {"margin": 0.03, "all methods but CCSD(T) on a cluster and RPBE and ωB97M-V on a cluster": {"on_each_member's_sign": {"agree": 3, "disagree": 0}, "on_each_pair's_order": {"agree": 2, "disagree": 0, "too_close_to_tell": 1}}, "all methods": {"on_each_member's_sign": {"agree": 3, "disagree": 0}, "on_each_pair's_order": {"agree": 2, "disagree": 0, "too_close_to_tell": 1}}, "HSE06-D3(BJ) against r²SCAN+rVV10": {"on_each_member's_sign": {"agree": 3, "disagree": 0}, "on_each_pair's_order": {"agree": 2, "disagree": 0, "too_close_to_tell": 1}, "mean_difference": 0.0367, "mean_absolute_difference_as_percent_of_the_mean_size": 6.8, "mean_absolute_difference_in_changes_between_members_as_percent_of_their_mean_size": 9.1}, "rev-vdW-DF2 against r²SCAN+rVV10": {"on_each_member's_sign": {"agree": 3, "disagree": 0}, "on_each_pair's_order": {"agree": 2, "disagree": 0, "too_close_to_tell": 1}, "mean_difference": 0.187, "mean_absolute_difference_as_percent_of_the_mean_size": 34.8, "mean_absolute_difference_in_changes_between_members_as_percent_of_their_mean_size": 18.2}, "RPBE against r²SCAN+rVV10": {"on_each_member's_sign": {"agree": 3, "disagree": 0}, "on_each_pair's_order": {"agree": 2, "disagree": 0, "too_close_to_tell": 1}, "mean_difference": 0.413, "mean_absolute_difference_as_percent_of_the_mean_size": 77.0, "mean_absolute_difference_in_changes_between_members_as_percent_of_their_mean_size": 9.1}}}]}